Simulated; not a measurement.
{"series": "Ions by the loss of Cl from WFₙCl2, in the gas", "what_changes": "the number of F ligands, n", "about": "These values are gathered from the members' own records, and the series may have further members that aren't given here. A pair of members is compared in the methods that have both. The methods disagree on it if two put it in opposite orders, each by more than any stated margin, and it's otherwise too close to tell if one is within that margin. Signs are counted likewise. A percentage is null where the mean size is within the margin. Agreement between methods doesn't show that they're right.", "quantities": [{"quantity": "the threshold at 0 K of dissociative attachment, with the electron on what is lost, in eV", "methods_and_checks": ["A threshold is the least energy that an electron has to bring for the parts at rest, with no barrier or resonance calculated, and a negative one means that the step gives out energy. Single points in PySCF, in a triple-zeta basis with diffuse functions (quadruple zeta for CCSD(T)), on ωB97X-D3(BJ) structures, with a shared spin–orbit shift and, unless the value is vertical, zero-point energy. A member may never have been made. Each ion has the lowest form that any start reached. Other isomers weren't searched for, and may lie lower. Thresholds of attachment aren't checked against measurements."], "members": [{"member": "e⁻ + WCl2 → WCl + Cl⁻", "note": "The triplet of WCl2 lies too close to its quintet to be sure of its spin.", "ωB97M-V": 0.97, "PBE0-D3(BJ)": 0.97, "r²SCAN-D4": 0.98, "B2GP-PLYP-D3(BJ)": 1.08, "CCSD(T)": 0.96}, {"member": "e⁻ + WFCl2 → WFCl + Cl⁻", "note": "The methods disagree on the spin of WFCl: the quintet is lower in PBE0-D3(BJ) and r²SCAN-D4, by up to 0.44 eV. The relaxed WFCl is taken as the triplet in every method. The methods disagree on the spin of WFCl: the singlet is lower in r²SCAN-D4, by up to 0.13 eV. The relaxed WFCl is taken as the triplet in every method. Its own record has more doubts.", "ωB97M-V": 0.48, "PBE0-D3(BJ)": 0.95, "r²SCAN-D4": 1.13, "B2GP-PLYP-D3(BJ)": 0.68, "CCSD(T)": 0.62}, {"member": "e⁻ + WF2Cl2 → WF2Cl + Cl⁻", "ωB97M-V": 0.15, "PBE0-D3(BJ)": 0.2, "r²SCAN-D4": 0.3, "B2GP-PLYP-D3(BJ)": 0.25, "CCSD(T)": 0.1}, {"member": "e⁻ + WF3Cl2 → WF3Cl + Cl⁻", "note": "The triplet of WF3Cl lies too close to its singlet to be sure of its spin.", "ωB97M-V": -0.28, "PBE0-D3(BJ)": 0.02, "r²SCAN-D4": 0.04, "B2GP-PLYP-D3(BJ)": -0.09, "CCSD(T)": -0.25}, {"member": "e⁻ + WF4Cl2 → WF4Cl + Cl⁻", "ωB97M-V": -0.83, "PBE0-D3(BJ)": -0.56, "r²SCAN-D4": -0.24, "B2GP-PLYP-D3(BJ)": -0.51, "CCSD(T)": -0.66}], "agreement": {"margin": 0.05, "all methods": {"on_each_member's_sign": {"agree": 4, "disagree": 0, "too_close_to_tell": 1}, "on_each_pair's_order": {"agree": 9, "disagree": 1}}, "PBE0-D3(BJ) against ωB97M-V": {"on_each_member's_sign": {"agree": 4, "disagree": 0, "too_close_to_tell": 1}, "on_each_pair's_order": {"agree": 9, "disagree": 0, "too_close_to_tell": 1}, "mean_difference": 0.218, "mean_absolute_difference_as_percent_of_the_mean_size": 40.2, "mean_absolute_difference_in_changes_between_members_as_percent_of_their_mean_size": 27.3}, "r²SCAN-D4 against ωB97M-V": {"on_each_member's_sign": {"agree": 4, "disagree": 0, "too_close_to_tell": 1}, "on_each_pair's_order": {"agree": 9, "disagree": 1}, "mean_difference": 0.344, "mean_absolute_difference_as_percent_of_the_mean_size": 63.5, "mean_absolute_difference_in_changes_between_members_as_percent_of_their_mean_size": 39.4}, "B2GP-PLYP-D3(BJ) against ωB97M-V": {"on_each_member's_sign": {"agree": 5, "disagree": 0}, "on_each_pair's_order": {"agree": 10, "disagree": 0}, "mean_difference": 0.184, "mean_absolute_difference_as_percent_of_the_mean_size": 33.9, "mean_absolute_difference_in_changes_between_members_as_percent_of_their_mean_size": 12.2}, "CCSD(T) against ωB97M-V": {"on_each_member's_sign": {"agree": 5, "disagree": 0}, "on_each_pair's_order": {"agree": 10, "disagree": 0}, "mean_difference": 0.056, "mean_absolute_difference_as_percent_of_the_mean_size": 14.8, "mean_absolute_difference_in_changes_between_members_as_percent_of_their_mean_size": 13.5}}}, {"quantity": "the threshold at 0 K of dissociative ionisation, in eV", "methods_and_checks": ["A threshold is the least energy that an electron has to bring for the parts at rest, with no barrier or resonance calculated, and a negative one means that the step gives out energy. Single points in PySCF, in a triple-zeta basis with diffuse functions (quadruple zeta for CCSD(T)), on ωB97X-D3(BJ) structures, with a shared spin–orbit shift and, unless the value is vertical, zero-point energy. A member may never have been made. Each ion has the lowest form that any start reached. Other isomers weren't searched for, and may lie lower. The check that follows covers only the members that are marked as within it. On 16 measured thresholds of dissociative ionisation (of halomethanes, three hydrides and three carbonyls), ωB97M-V is off by a mean of 0.25 eV (2.1%), which passes the limit of 3% that was set beforehand, as do its trends."], "members": [{"member": "e⁻ + WCl2 → WCl⁺ + Cl + 2 e⁻", "note": "The triplet of WCl2 lies too close to its quintet to be sure of its spin.", "ωB97M-V": 12.46, "PBE0-D3(BJ)": 12.47, "r²SCAN-D4": 12.54, "B2GP-PLYP-D3(BJ)": 12.43, "CCSD(T)": 12.39}, {"member": "e⁻ + WFCl2 → WFCl⁺ + Cl + 2 e⁻", "ωB97M-V": 12.55, "PBE0-D3(BJ)": 12.53, "r²SCAN-D4": 12.52, "B2GP-PLYP-D3(BJ)": 12.48, "CCSD(T)": 12.42}, {"member": "e⁻ + WF2Cl2 → WF2Cl⁺ + Cl + 2 e⁻", "note": "The singlet of WF2Cl⁺ lies too close to its triplet to be sure of its spin.", "ωB97M-V": 12.15, "PBE0-D3(BJ)": 12.11, "r²SCAN-D4": 12.12, "B2GP-PLYP-D3(BJ)": 12.09, "CCSD(T)": 12.04}, {"member": "e⁻ + WF3Cl2 → WF3Cl⁺ + Cl + 2 e⁻", "ωB97M-V": 11.94, "PBE0-D3(BJ)": 11.9, "r²SCAN-D4": 11.92, "B2GP-PLYP-D3(BJ)": 11.92, "CCSD(T)": 11.92}, {"member": "e⁻ + WF4Cl2 → WF4Cl⁺ + Cl + 2 e⁻", "ωB97M-V": 11.75, "PBE0-D3(BJ)": 11.77, "r²SCAN-D4": 11.85, "B2GP-PLYP-D3(BJ)": 11.77, "CCSD(T)": 11.77}], "agreement": {"margin": 0.05, "all methods": {"on_each_member's_sign": {"agree": 5, "disagree": 0}, "on_each_pair's_order": {"agree": 9, "disagree": 0, "too_close_to_tell": 1}}, "PBE0-D3(BJ) against ωB97M-V": {"on_each_member's_sign": {"agree": 5, "disagree": 0}, "on_each_pair's_order": {"agree": 10, "disagree": 0}, "mean_difference": -0.014, "mean_absolute_difference_as_percent_of_the_mean_size": 0.2, "mean_absolute_difference_in_changes_between_members_as_percent_of_their_mean_size": 8.0}, "r²SCAN-D4 against ωB97M-V": {"on_each_member's_sign": {"agree": 5, "disagree": 0}, "on_each_pair's_order": {"agree": 9, "disagree": 0, "too_close_to_tell": 1}, "mean_difference": 0.02, "mean_absolute_difference_as_percent_of_the_mean_size": 0.4, "mean_absolute_difference_in_changes_between_members_as_percent_of_their_mean_size": 17.5}, "B2GP-PLYP-D3(BJ) against ωB97M-V": {"on_each_member's_sign": {"agree": 5, "disagree": 0}, "on_each_pair's_order": {"agree": 9, "disagree": 0, "too_close_to_tell": 1}, "mean_difference": -0.032, "mean_absolute_difference_as_percent_of_the_mean_size": 0.3, "mean_absolute_difference_in_changes_between_members_as_percent_of_their_mean_size": 10.4}, "CCSD(T) against ωB97M-V": {"on_each_member's_sign": {"agree": 5, "disagree": 0}, "on_each_pair's_order": {"agree": 9, "disagree": 0, "too_close_to_tell": 1}, "mean_difference": -0.062, "mean_absolute_difference_as_percent_of_the_mean_size": 0.6, "mean_absolute_difference_in_changes_between_members_as_percent_of_their_mean_size": 18.4}}}, {"quantity": "the threshold at 0 K of dissociative attachment, with the electron on what remains, in eV", "methods_and_checks": ["A threshold is the least energy that an electron has to bring for the parts at rest, with no barrier or resonance calculated, and a negative one means that the step gives out energy. Single points in PySCF, in a triple-zeta basis with diffuse functions (quadruple zeta for CCSD(T)), on ωB97X-D3(BJ) structures, with a shared spin–orbit shift and, unless the value is vertical, zero-point energy. A member may never have been made. Each ion has the lowest form that any start reached. Other isomers weren't searched for, and may lie lower. Thresholds of attachment aren't checked against measurements."], "members": [{"member": "e⁻ + WCl2 → WCl⁻ + Cl", "note": "The triplet of WCl2 lies too close to its quintet to be sure of its spin.", "ωB97M-V": 2.87, "PBE0-D3(BJ)": 3.14, "r²SCAN-D4": 3.27, "B2GP-PLYP-D3(BJ)": 3.04, "CCSD(T)": 2.81}, {"member": "e⁻ + WFCl2 → WFCl⁻ + Cl", "note": "The methods disagree on the spin of WFCl⁻: the sextet is lower in r²SCAN-D4, by up to 0.02 eV. The relaxed WFCl⁻ is taken as the quartet in every method.", "ωB97M-V": 2.53, "PBE0-D3(BJ)": 2.84, "r²SCAN-D4": 3.06, "B2GP-PLYP-D3(BJ)": 2.65, "CCSD(T)": 2.5}, {"member": "e⁻ + WF2Cl2 → WF2Cl⁻ + Cl", "ωB97M-V": 2.39, "PBE0-D3(BJ)": 2.55, "r²SCAN-D4": 2.68, "B2GP-PLYP-D3(BJ)": 2.41, "CCSD(T)": 2.22}, {"member": "e⁻ + WF3Cl2 → WF3Cl⁻ + Cl", "ωB97M-V": 0.93, "PBE0-D3(BJ)": 1.26, "r²SCAN-D4": 1.48, "B2GP-PLYP-D3(BJ)": 1.1, "CCSD(T)": 0.88}, {"member": "e⁻ + WF4Cl2 → WF4Cl⁻ + Cl", "note": "CCSD(T) is unsure, since its triples move it by 0.76 eV for this value.", "ωB97M-V": 0.07, "PBE0-D3(BJ)": 0.48, "r²SCAN-D4": 1.07, "B2GP-PLYP-D3(BJ)": 0.47, "CCSD(T)": 0.2}], "agreement": {"margin": 0.05, "all methods": {"on_each_member's_sign": {"agree": 5, "disagree": 0}, "on_each_pair's_order": {"agree": 10, "disagree": 0}}, "PBE0-D3(BJ) against ωB97M-V": {"on_each_member's_sign": {"agree": 5, "disagree": 0}, "on_each_pair's_order": {"agree": 10, "disagree": 0}, "mean_difference": 0.296, "mean_absolute_difference_as_percent_of_the_mean_size": 16.8, "mean_absolute_difference_in_changes_between_members_as_percent_of_their_mean_size": 7.8}, "r²SCAN-D4 against ωB97M-V": {"on_each_member's_sign": {"agree": 5, "disagree": 0}, "on_each_pair's_order": {"agree": 10, "disagree": 0}, "mean_difference": 0.554, "mean_absolute_difference_as_percent_of_the_mean_size": 31.5, "mean_absolute_difference_in_changes_between_members_as_percent_of_their_mean_size": 21.8}, "B2GP-PLYP-D3(BJ) against ωB97M-V": {"on_each_member's_sign": {"agree": 5, "disagree": 0}, "on_each_pair's_order": {"agree": 10, "disagree": 0}, "mean_difference": 0.176, "mean_absolute_difference_as_percent_of_the_mean_size": 10.0, "mean_absolute_difference_in_changes_between_members_as_percent_of_their_mean_size": 11.2}, "CCSD(T) against ωB97M-V": {"on_each_member's_sign": {"agree": 5, "disagree": 0}, "on_each_pair's_order": {"agree": 10, "disagree": 0}, "mean_difference": -0.036, "mean_absolute_difference_as_percent_of_the_mean_size": 5.0, "mean_absolute_difference_in_changes_between_members_as_percent_of_their_mean_size": 8.8}}}]}